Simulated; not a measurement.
{"formula": "Pu2Pt4GaSi3", "space_group": "P-4m2", "property": "plasma frequency and Fermi velocity", "method": {"name": "r²SCAN", "program": "The DFT code and BoltzTraP2 26.3.1", "known_error": "In our tests on 28 metals, its plasma frequencies missed the measured ones by 13% in the median and were mostly too high, most of all in the magnets Fe and FeSn, at 1.7 and 2.6 times the measured."}, "notes": ["BoltzTraP2 interpolated the bands from 720 irreducible k-points. The sums over the Fermi surface are at 300 K, without spin–orbit coupling, averaged over magnetic domains. The plasma frequency is Drude's, unscreened. All electrons are taken to have one mean free path λ, which isn't calculated. Correlations that make electrons heavier are left out.", "In reality an actinide's 5f bands are much changed by spin–orbit coupling and by correlation, which are left out, so these figures are only a rough guide wherever those bands reach the Fermi level.", "These are the figures of the magnetic order that is given, and can change much with that order.", "The remaining notes are on the crystal's structure and ground state.", "A partly filled 5f shell has several states in r²SCAN, and a calculation can end in one that is up to 0.1 eV per atom above the lowest, with another gap and another ranking of the magnetic orders. In our tests, r²SCAN's volumes for metals with moments on plutonium ran from 6% too small to 10% too large.", "The ground state's moments on plutonium are the spins alone, without the orbital moments that spin–orbit coupling brings. The real moments on plutonium, and their order, may be quite different, and in many such metals they vanish.", "DFT can miss strong correlation in the 5f bands of plutonium, so the real states at the Fermi level may be quite different.", "r²SCAN can give a metal moments that are too large, or that the real one lacks, and can choose the wrong order."], "values": {"plasma_frequency_eV": 2.93, "rms_fermi_velocity_1e5_m_per_s": 2.81, "resistivity_times_mean_free_path_1e-16_ohm_m2": 19.6, "lowest_plasma_frequency_eV": 1.69, "highest_plasma_frequency_eV": 3.39, "resistivity_times_mean_free_path_along_best_axis_1e-16_ohm_m2": 15.5, "resistivity_times_mean_free_path_along_worst_axis_1e-16_ohm_m2": 41.5}, "structure": {"cell": {"a": 4.227, "c": 9.96}, "sites": [["Pu", "2g", 0, 0.5, 0.2539], ["Pt", "1a", 0, 0, 0], ["Pt", "1b", 0.5, 0.5, 0], ["Pt", "2g", 0, 0.5, 0.632], ["Ga", "1c", 0.5, 0.5, 0.5], ["Si", "1d", 0, 0, 0.5], ["Si", "2g", 0, 0.5, 0.8701]], "relaxed_in": "r²SCAN", "starting_structure": "a calculated one from the Alexandria database"}, "ground_state": {"method": "r²SCAN", "program": "dft", "energy_above_hull_meV_per_atom": 0, "magnetic_order": "antiferromagnetic"}, "notes_on_the_results": {"notes": ["The plasma frequency is 3.39 eV in the ab plane and 1.69 along c, with a root mean square of 2.93. On their own k-mesh, these sums have 0.74 states per eV and atom at the Fermi level.", "The resistivity times λ is 15.5 × 10⁻¹⁶ Ω m² in the ab plane and 41.5 along c, with a harmonic mean of 19.6."]}, "run_times": {"this_property": ["r²SCAN single point with band energies, 8 runs (20 atoms, 280 k-points, spin-polarised): from 6.0 min (bands at 50 k-points) to 17 min (bands at 320 k-points) on 32 vCPUs, summing to 90 min.", "BoltzTraP2, band interpolation and Boltzmann transport, 4 runs (20 atoms): from 4 s (30 bands, 50 irreducible k-points) to 8 s (28 bands, 720 irreducible k-points) on 4 vCPUs, summing to 22 s.", "Together these used 48 vCPU-hours."]}}